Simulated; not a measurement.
{"formula": "LaSiP3", "space_group": "P2_1/c", "property": "barrier to an ion's migration", "of": {"ion": "La", "charge": 3, "mechanism": "vacancy", "path": "the easiest"}, "method": {"name": "HSE06 in a supercell, on paths from nudged elastic bands in the learned potential PET-MAD", "program": "The DFT code, with UPET 0.3.1 and ASE 3.30 for the paths", "known_error": "In our tests on 21 barriers of charged defects in insulators, nearly all of them vacancies, HSE06 missed the measured one by 0.16 eV on average and was too low in 17, where r²SCAN missed by 0.13 eV; none of those had a charge of over 2, for which supercells err more."}, "notes": ["The barrier is the least energy, above the lowest form of one isolated vacancy, at which the hops that were found join into an endless path. The energy to make the vacancy, its binding to other defects, and zero-point motion are left out.", "The supercell has 80 atoms and repeats every 11.4 Å, with the crystal's lattice held. The vacancy is made by removing La³⁺, against a uniform background charge, so no polaron goes with it. A real vacancy may take a lower charge than that. The lattice is r²SCAN's, and HSE06's own could give another barrier. The potential has no notion of charge, so its own energies may be those of another charge.", "The potential's own figures and the size corrections come from structures that the learned potential PET-MAD relaxed and DFT didn't. The potential was trained on r²SCAN, and has no notion of charge.", "Each energy has its own size correction, for the strain between the defect and its periodic copies, which the potential finds in a cell of 320 atoms. By a sum over point charges, the charge's interaction with its copies makes the barrier too high by about 1.3 eV divided by the static permittivity, which wasn't calculated.", "HSE06 samples the supercell's whole zone with a mesh of 4 k-points.", "The search follows a limited number of forms and hops, and can miss a lower path.", "Fixed settings of the search for hops, unless a run says otherwise: BFGS relaxes the defect's forms to 0.015 eV/Å or for 150 steps, whichever comes first. Each hop is first relaxed halfway along, in up to 5 of the roomiest ways past the atoms in between. Only hops that may bear on a barrier, and a few more, get a band, by one of those ways. Another way gets one only if its middle lies below that band's top, so a lower way can be missed. A band starts with 5 to 9 images between its ends, and has springs of 1 eV/Å² and the improved tangent. FIRE moves it to 0.3 eV/Å or for 25 steps, and then, with its top image climbing and looser limits for the others, to 0.04 eV/Å or for 80 steps. A band that passes a resting place is split there. A top image that hasn't settled is then moved on its own, by BFGS. A hop is given up if its ends relax to other places, if over 0.12 eV/Å is left on its top image, or if an atom jumps over 2.2 Å between images. In a larger cell BFGS relaxes each form and saddle to 0.01 eV/Å or for 110 steps, with a saddle kept from moving along its unstable mode, or along its band if none is found. It counts as lost there if its fastest atom's distance to one of its 4 nearest neighbours changes by over 0.3 Å. Any band still running 120 minutes into the search is stopped, and so is any relaxation at 180 minutes.", "Fixed settings of the denser bands in PET-MAD: up to 12 hops that still have no saddle, and may decide the easiest path or the barrier that was asked for, get such bands from two starts, and keep the lower. Those have 7 to 35 images between their ends, whatever number the run has set, and springs of 5 eV/Å². FIRE moves them whole for up to 250 steps, and only then do their top images climb, by BFGS. They are given up 220 minutes into the search, and in this potential the search's other two limits on time are 180 minutes longer than usual.", "Fixed settings of DFT's correction of a hop: it takes up to 10 quasi-Newton steps, which start from the potential's force constants and move no atom over 0.2 Å. They end once the next is predicted to change the energy by under 0.02 eV, or 0.06 after the last that is allowed, and that change is added. A saddle whose first forces reach 0.15 eV/Å (rms) is also tested by a step off it, if any step is left. HSE06 takes its own such steps after the semilocal functional's, from that one's geometry and force constants wherever it has settled the cell."], "values": {"barrier_eV": 1.58, "path_crosses_the_crystal": "along c", "hops_calculated_in_DFT": [{"between": "two La sites", "length_Å": 4.27, "direction": "in the bc plane", "saddle_above_the_lowest_form_eV": 1.58}], "neighbours_of_the_moving_ion": {"at_the_limiting_saddle": "4 P at 2.79 to 3.20 Å and 3 Si at 3.53 to 4.03 Å", "nearest_other_atom_there": "P at 3.62 Å", "nearest_P_there_had_they_not_moved": "2.23 to 3.59 Å", "nearest_P_when_it_is_on_its_lattice_site": "8 at 3.01 to 3.34 Å"}, "size_correction_in_the_barrier_eV": -0.01, "by_the_learned_potential_alone": {"barrier_eV": 1.69, "energies_along_the_limiting_hop_without_size_correction_eV": [0.0, 0.2, 0.61, 1.13, 1.5, 1.7, 1.3, 0.37, 0.0], "limiting_hop_bows_by_Å": 0.4}}, "structure": {"cell": {"a": 4.359, "b": 12.88, "c": 7.904, "beta": 93.62}, "sites": [["La", "4e", 0.1724, 0.1876, 0.0402], ["Si", "4e", 0.4724, 0.5542, 0.82], ["P", "4e", 0.1601, 0.058, 0.4555], ["P", "4e", 0.3213, 0.7099, 0.7429], ["P", "4e", 0.3321, 0.526, 0.3986]], "relaxed_in": "r²SCAN", "starting_structure": "a calculated one from the Open Quantum Materials Database"}, "ground_state": {"method": "r²SCAN", "program": "dft", "energy_above_hull_meV_per_atom": 5, "magnetic_order": "none"}, "notes_on_the_results": {"notes": ["For comparison, r²SCAN by the DFT code puts the limiting saddle 1.55 eV above the same form of the vacancy, with the same correction for the cell's size, where HSE06 has 1.58.", "On the vacancy as r²SCAN had relaxed it, HSE06 found forces of 0.07 eV/Å (rms), and took 1 step, which moved atoms by up to 0.04 Å. On the saddle as r²SCAN had relaxed it, HSE06 found forces of 0.05 eV/Å (rms), for which the change from relaxing, under 0.02 eV, was only estimated.", "Of 6 candidate hops, the potential has a finished band for 4. The search dropped 2 of the 6 beforehand, for lying over about 5 eV halfway or for sliding to another resting place. With no correction for the cell's size, it has the limiting hop's top at 1.70 eV. The lowest hops that this calculation left to the potential are one of 4.36 Å along a, with its top at 2.74 eV; one of 5.09 Å, at 4.17 eV; one of 5.92 Å, at 4.82 eV.", "HSE06's barrier was sought only for the easiest path. In the semilocal functional, the easiest path takes 1.55 eV, and joining hops into one network in all three directions takes 3.73 eV, by a calculation that rests partly on structures which only the potential relaxed.", "In the supercell the potential has 1.70 eV for the saddle that limits its own easiest path, and on the same structures, with no atom moved, a second potential, PET-OMat, has 1.62 eV.", "The remaining notes are on the crystal's structure and ground state.", "The crystal lies 5 meV per atom above another structure of this formula, one from the Materials Project in space group Pna2_1.", "At its size, the gap in r²SCAN is typically 20 to 40% too narrow, by our tests, and can be under half the real one."]}, "run_times": {"this_property": ["HSE06 single point, 4 runs: from 19 s (20 atoms, 20 k-points) to 2.0 min (79 atoms, 4 k-points, charged cell) on 16 vCPUs (AMD EPYC), summing to 5.8 min.", "r²SCAN single point (20 atoms, 20 k-points): 13 s on 4 vCPUs (AMD EPYC).", "r²SCAN single point, 4 runs (79 atoms, 4 k-points, charged cell): 14 to 19 s each on 16 vCPUs (AMD EPYC), summing to 66 s.", "The learned potential PET-MAD, relaxations and nudged elastic bands for a vacancy's hops, then single points of the smaller cell in PET-OMat (79 atoms, at least 4 paths, minima and saddles relaxed again with 319 atoms): 4.1 min on 16 vCPUs (AMD EPYC).", "The learned potential PET-MAD, finite-difference Hessian to precondition DFT's steps, 2 runs (79 atoms): 43 to 48 s each on 4 vCPUs (Intel Xeon).", "Together these used 3.1 vCPU-hours."]}}